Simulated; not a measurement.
{"formula": "Cs3ReO5", "space_group": "Cmcm", "property": "orbital make-up of the electronic states", "method": {"name": "r²SCAN, with Löwdin's projections of the states", "program": "our DFT code", "known_error": "In our tests on 61 crystals, our DFT code and VASP agreed within 0.05 eV on a centre and 1 point on a share nine times in ten, but another choice of orbitals often changes a share by 10 to 60% of itself, and typically moves a centre by 0.1 eV, or by 0.3 for an early metal's d and 0.7 for a metal's p."}, "notes": ["Our DFT code projects the states on free atoms' orbitals, made orthogonal by Löwdin's method, and our own script averages over energy, so counts and shares are approximate.", "A shell's centre is the mean energy of the middle 80% of its filled states, over all its element's atoms, and its marks are the means around their 10% and 90% points. Its count includes its share of the bonds, so a formally empty shell has one too.", "What a shell has below the lowest energy that is counted, as in the 2s bands of N, O and F, is left out, so its count can be short.", "Energies are from the valence-band top, and states are counted down to −12 eV, or −17 for Cs 5p. A shell may have gaps between its marks, so its centre is a mean and needn't be a level. Weight in a distant band can pull a mark far out, and the centre too.", "The shares of the highest filled and the lowest empty state are means over any states that are degenerate with them. Those within 0.3 eV can differ, since a flatter band nearby can outweigh that state.", "The rest of the states lies in shells that aren't named, such as most elements' outer s, or in no orbital, as between the atoms. Most metals' empty p shells aren't projected on, so their neighbours' counts and shares take in part of that weight.", "The empty d shell of Cs isn't projected on, so the other atoms' shares take in part of that weight.", "These states are calculated without spin–orbit coupling, which would split Cs 5p and Re 5d.", "The remaining notes are on the crystal's structure and ground state.", "The gap in r²SCAN is typically 20 to 30% too narrow, by our tests."], "values": {"filled_shells": {"Cs 5p": {"electrons_per_atom": 5.9, "centre_eV": -7.07, "lower_mark_eV": -7.7, "upper_mark_eV": -6.1}, "Re 5d": {"electrons_per_atom": 3.9, "centre_eV": -4.46, "lower_mark_eV": -5.2, "upper_mark_eV": -4.2}, "O 2p": {"electrons_per_atom": 4.9, "centre_eV": -1.98, "lower_mark_eV": -4.7, "upper_mark_eV": -0.2}}, "shares_within_0.3_eV_of_the_valence_band_top_percent": {"O 2p": 97, "Re 5d": 1, "the rest": 3}, "shares_within_0.3_eV_of_the_conduction_band_bottom_percent": {"Re 5d": 49, "O 2p": 39, "the rest": 12}, "shares_of_the_highest_filled_state_percent": {"O 2p": 97, "Re 5d": 1, "the rest": 2}, "shares_of_the_lowest_empty_state_percent": {"Re 5d": 47, "O 2p": 34, "the rest": 19}}, "structure": {"cell": {"a": 9.739, "b": 8.764, "c": 9.137}, "sites": [["Cs", "4c", 0, 0.1986, 0.25], ["Cs", "8e", 0.2684, 0, 0], ["Re", "4c", 0, 0.7442, 0.25], ["O", "4c", 0, 0.5395, 0.25], ["O", "8f", 0, 0.1587, 0.5772], ["O", "8g", 0.1901, 0.7498, 0.25]], "relaxed_in": "r²SCAN", "starting_structure": "a calculated one from the Materials Cloud three-dimensional crystals database, as copied in the data set Massive Atomic Diversity"}, "ground_state": {"method": "r²SCAN", "program": "our DFT code", "energy_above_hull_meV_per_atom": 0, "magnetic_order": "none"}, "notes_on_the_results": {"notes": ["The highest energy at which Cs 5p holds most of the states is −6.58 eV, and the next band begins 1.75 eV above that."]}, "run_times": {"this_property": ["Our DFT code, r²SCAN single point with density of states (18 atoms, 48 k-points, 486-point k-mesh for the density of states): 27 s on 16 vCPUs (AMD EPYC)."]}}